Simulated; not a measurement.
{"formula": "Sc5Ag4Zn", "space_group": "P4/mmm", "property": "surface energy and work function", "of": {"face": "(0 0 1)", "terminations": ["Sc, with Zn at 1.62 Å beneath it as cut", "Ag, with Sc at 1.73 Å, Ag at 3.45 Å, Sc at 5.16 Å, Ag at 6.88 Å, Sc at 8.60 Å and Ag at 10.33 Å beneath it as cut"]}, "method": {"name": "r²SCAN on a slab", "program": "dft", "known_error": "In our r²SCAN tests, work functions were 0.2 eV too low on average and up to 0.7 (37 faces of 16 crystals), and five elements' mean surface energies within 21% of measurement; compounds' are untested."}, "notes": ["The surface stress is rough: in our test on one face of a metal, it went from 0.8 to 1.9 N/m with the mesh and the thickness.", "The cut breaks 34.6 Sc–Ag (2.95 Å), 8.6 Ag–Zn (3.32 Å) and 8.6 Sc–Sc (3.44 Å) bonds per nm², for the two new faces together.", "The slab's two sides differ, so its energy and stress are their means, and any pair of numbers is in the order of the terminations.", "The slab is bare and stoichiometric. A learned potential (PET-OMat) chose its cut and starting positions, from which r²SCAN relaxed it, with its middle held. A reconstruction may have been missed, and no other thickness was tried."], "values": {"mean_surface_energy_J_per_m2": 1.4, "work_function_eV": [3.2, 4.09], "mean_tensile_surface_stress_averaged_over_directions_N_per_m": 1.5, "outer_atoms_move_out_from_slab_middle_A": [{"Sc": -0.07}, {"Ag": -0.06}]}, "structure": {"cell": {"a": 3.401, "c": 16.968}, "sites": [["Sc", "1a", 0, 0, 0], ["Sc", "2g", 0, 0, 0.2022], ["Sc", "2g", 0, 0, 0.4048], ["Ag", "2h", 0.5, 0.5, 0.1011], ["Ag", "2h", 0.5, 0.5, 0.3044], ["Zn", "1d", 0.5, 0.5, 0.5]], "relaxed_in": "r²SCAN", "starting_structure": "a calculated one from the Open Quantum Materials Database", "slab": {"atoms": 10, "thickness_A": 17.0, "surface_cell": {"a": 3.4, "b": 3.4, "gamma": 90.0}}}, "ground_state": {"method": "r²SCAN", "program": "dft", "energy_above_hull_meV_per_atom": 0, "magnetic_order": "none"}, "notes_on_the_results": {"notes": ["Another cut of this face gives 1.46 J/m², as the mean of its two sides."]}, "run_times": {"this_property": ["The learned potential PET-OMat, first guess at the structure, which DFT may not use (10 atoms): 12 s on 4 vCPUs (AMD EPYC).", "The learned potential PET-OMat, screening and relaxations of candidate slabs, 4 runs (at most 112 atoms): from 20 s (1 face) to 3.3 min (15 faces) on 16 vCPUs (AMD EPYC), summing to 4.9 min.", "r²SCAN relaxation in a fixed cell, 5 runs (cell with vacuum, 4 steps): from 19 s (10 atoms, 121 k-points) to 2.5 min (40 atoms, 33 k-points) on 16 vCPUs (Intel Xeon), summing to 5.9 min.", "r²SCAN single point, 6 runs: from 21 s (10 atoms, 1,024 k-points) to 2.6 min (40 atoms, 64 k-points, cell with vacuum) on 16 vCPUs, summing to 7.4 min.", "r²SCAN single point, 2 runs (10 atoms, 256 k-points, cell with vacuum): 57 to 66 s each on 4 vCPUs (Intel Xeon).", "Together these used 5.0 vCPU-hours.", "These runs were for 5 cuts of its faces together."]}}